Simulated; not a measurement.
{"property": "capture of carriers at a defect's level", "host": "zinc-blende AlAs", "formula": "AlAs", "space_group": "F-43m", "defect": "O on a site of As", "symbol": "O_As", "level": "(+1/0)", "series": ["Capture at the levels of O_As in zinc-blende AlAs", "Capture at the (+1/0) level of O_As in zinc-blende AlAs, alone and with a neighbouring defect", "Capture at the (+1/0) level of defects on a site of As in zinc-blende AlAs", "Capture at the (+1/0) level of O on an anion's site, in several hosts"], "method": "Every value is calculated by DFT, and not measured, in our plane-wave PAW DFT code. Each is under its method's name: the screened hybrid HSE06; DD-r²SCAN, which is r²SCAN with a share of 1/ε∞ = 0.121 of unscreened exact exchange; the middle-range hybrid HISS; or plain r²SCAN, whose gap is too narrow. The cell has 216 sites, on r²SCAN's lattice, with a shifted 2×2×2 k-mesh and smooth cutoffs centred on 510 eV (HSE06 and HISS) and 540 eV (DD-r²SCAN and r²SCAN). The defect's runs and the band edges take large frozen cores for As. Each charge's start came from a search of many sites, shapes and spins in r²SCAN and HSE06, on an earlier build. HSE06 relaxed those starts. To find two states that a downhill path joins, one charge's structure is then given the other charge and relaxed. Each method relaxed both states at those spins, and followed each along the line through the minima, with closed shells kept unpolarised. Lower electronic states were searched for at both minima's structures, and not at the other points. The points take a looser SCF tolerance than the default, which moved a test's energy by under 0.2 meV. Where the carrier leaves its orbital on the defect, the difference of the two curves is extended as a straight line. Levels have Kumagai and Oba's correction (Phys. Rev. B 89, 195205), and count from that method's own band edges. The ions beyond the cell are added, as a second vibration that a point charge displaces, to the relaxation energies, Huang–Rhys factors, light, barriers and cross-sections. Cross-sections follow Alkauskas, Yan and Van de Walle (Phys. Rev. B 90, 075202), on each method's anharmonic curves. All take HSE06's electron–phonon coupling with the bands within 26 meV of the edge, uncorrected for the cell's charge, and a point charge's Sommerfeld factor at HSE06's harmonic mean mass. That analysis is by our own code. There is no spin–orbit coupling, dispersion term, vibrational entropy or narrowing of the gap by vibrations.", "lab_check": {"result": "This kind missed most of the marks that were set before it was compared with measurements. Only its levels passed. The figures are HSE06's, mostly for Si, Ge and GaN, and no gate oxide or silicon nitride was checked.", "levels": "Passed in HSE06 and DD-r²SCAN, and missed in the other two. 55 of 57 were found, and missed by 0.13 eV on average (10% of the gap), and by up to 0.67. DD-r²SCAN's missed by 0.13, HISS's by 0.18 and r²SCAN's by 0.28. Differences within a host missed by 0.14 eV, which is 90% of their mean size, though those over 0.2 eV had the right sign in 93% of pairs. The only three in oxides (Ga₂O₃ and ZnO) were all about 0.4 eV too shallow (34 to 71% of their depth). HSE06's gaps of GaN and AlN are 8% too narrow, and the other hybrids' 5 to 16% too wide. Oxides' gaps may be further off.", "relaxation_energies": "Missed. 20 were too large by 0.17 eV on average (53% of the measured mean), as an offset and not a factor, and the other hybrids' were larger still. In GaN about 0.07 eV of that comes from how the measured ones are defined. Changes within a host were good to 28%, and those over 0.1 eV had the right sign in 96% of pairs. Ten phonon energies were 37% too low, largely as they leave out the ions beyond the cell.", "light": "Missed. All 16 energies were too low, by 0.45 eV on average (17%; DD-r²SCAN's missed by 12% and HISS's by 11%) and by up to 1.3 in ZnO, though changes over 0.2 eV within a host all had the right sign. Ten widths in GaN were within 11% on average, but their order was unreliable.", "cross_sections": "Missed badly. 30 of 44 got a value. The 16 that release under three times their relaxation energy were off by a median factor of 10, and by up to 10⁵. The other 14 were off by a median factor of about 6,000, and by up to 10¹⁰ or more, nearly all too low, as were all 7 at attractive centres.", "barriers": "Missed. The cross-sections' own had a value for only 11, which missed by 0.02 eV on average, or as much as their size. Of the 16 classical barriers on the curves, 8 were under 0.1 eV, and the rest were 0.12 to 2.3 eV. So a high barrier or a small cross-section here doesn't show that the real capture is slow."}, "known_error": "A random sample, of 69 levels of 25 defects, was repeated in HSE06 in a cell about twice as large, at one k-point. In gaps over 2 eV the levels moved by 0.3% of the gap on average, the relaxation energies by 1.5% of their mean and the barriers by 5% of theirs. In narrower gaps those were 1.3%, 7% and 27%, the last mostly in a few cases. Cross-sections typically moved under twofold, but at worst by over 10⁵ (in Ge). By the later, fuller set of those repeats, about one in nine distances between the minima, and one in seven Huang–Rhys factors, moved by 10% or more. Searching 26 crossings in all coordinates changed their barriers by about 20% of their mean, and lowered 5 by over 0.1 eV. In a small cell, VASP's HSE06 repeated 172 sums of the two relaxation energies to 0.3% of their mean in the wider gaps, and to 0.5% in the narrower. In one more it ended in another electronic state, and was 55% higher. A barrier that rests on an extended curve is rough. Searching 61 defects again, with three times the random moves, found a lower state at 7 of their 183 stable charges (4%).", "definitions": "Q is the mass-weighted distance along the straight line from the higher charge's minimum (x = 0) to the lower's (x = 1). A charge's relaxation energy is its energy at the other's structure above its own minimum. Its phonon energy is from the cell's curvature along Q about that minimum, and its Huang–Rhys factor counts the phonons in its relaxation. A barrier on the curves is the least classical energy at which the two states meet, with the carrier at its band's edge. Tunnelling or a crossing off the line can make a real activation energy far lower, and a repulsive centre's field adds to it. Marcus's is (released − λ)²/4λ, for the mean relaxation energy λ, where the two are within twofold. A capture is inverted if it releases more than the final charge's relaxation energy. Light's energies are vertical ones, between the level and that band's edge. They're given where they lie in the gap and both charges keep the carrier on the defect, and don't show that it glows. A width is at half height, for a Gaussian. It takes one vibration along the line for all those in the cell, and so is narrower than they would give wherever soft and stiff ones both take part. A cross-section is for direct capture by many phonons alone, into one final structure, and is the coefficient over √(3kT/m), with the density-of-states mass. It leaves out capture through excited or hydrogen-like states, other vibrations, Auger capture and light, so a real one can be far larger. The carrier is taken to be in its band, though many oxides trap holes by themselves. A host's atom between the sites, with an empty site beside it, has sometimes just swung aside by about 1 Å, with its bonds whole. A small v is a vacancy.", "band_gap_eV": {"HSE06": 2.09, "DD-r²SCAN": 2.35, "HISS": 2.38, "r²SCAN": 1.81}, "level_above_valence_band_eV": {"HSE06": 1.42, "DD-r²SCAN": 1.48, "HISS": 1.66, "r²SCAN": 1.15}, "distance_between_the_minima_u½Å": {"HSE06": 2.99, "DD-r²SCAN": 2.89, "HISS": 2.87, "r²SCAN": 2.84}, "longest_move_of_an_atom_Å": {"HSE06": 0.52, "DD-r²SCAN": 0.5, "HISS": 0.5, "r²SCAN": 0.49}, "part_of_each_relaxation_energy_from_ions_beyond_the_cell_eV": 0.03, "states": [{"charge": 1, "net_spin_μB": 0, "structure_in_HSE06": "One O lies 0.58 Å from a 4-fold site of As, with 3 Al at 1.93 Å.", "relaxation_energy_eV": {"HSE06": 0.54, "DD-r²SCAN": 0.56, "HISS": 0.6, "r²SCAN": 0.51}, "phonon_energy_meV": {"HSE06": 22, "DD-r²SCAN": 23, "HISS": 24, "r²SCAN": 22}, "Huang_Rhys_factor": {"HSE06": 24.0, "DD-r²SCAN": 24.0, "HISS": 25.0, "r²SCAN": 22.0}}, {"charge": 0, "net_spin_μB": 1, "structure_in_HSE06": "One O lies 0.72 Å from a 4-fold site of As, with 3 Al at 1.90 Å.", "relaxation_energy_eV": {"HSE06": 0.37, "DD-r²SCAN": 0.42, "HISS": 0.41, "r²SCAN": 0.37}, "phonon_energy_meV": {"HSE06": 23, "DD-r²SCAN": 25, "HISS": 25, "r²SCAN": 24}, "Huang_Rhys_factor": {"HSE06": 15.0, "DD-r²SCAN": 16.0, "HISS": 16.0, "r²SCAN": 15.0}}], "electron_capture": {"reaction": "O_As(+1) + e⁻ → O_As(0)", "centre": "attractive", "energy_released_eV": {"HSE06": 0.66, "DD-r²SCAN": 0.87, "HISS": 0.72, "r²SCAN": 0.66}, "barrier_on_the_curves_eV": {"HSE06": "not found, as the level stops moving", "DD-r²SCAN": "not found, as the level stops moving", "HISS": "not found, as the level stops moving", "r²SCAN": "not found, as the level stops moving"}, "Marcus's_barrier_eV": {"HSE06": 0.02, "DD-r²SCAN": 0.07, "HISS": 0.02, "r²SCAN": 0.03}, "emitted_light_eV": {"HSE06": 0.3, "DD-r²SCAN": 0.45, "HISS": 0.3, "r²SCAN": 0.29}, "its_width_at_0_K_eV": {"HSE06": 0.13, "DD-r²SCAN": 0.15, "HISS": 0.14, "r²SCAN": 0.14}, "absorbed_light_that_frees_the_carrier_eV": {"HSE06": 1.2, "DD-r²SCAN": 1.43, "HISS": 1.32, "r²SCAN": 1.17}, "no_cross_section": "No usable electron–phonon coupling was obtained."}, "hole_capture": {"reaction": "O_As(0) + h⁺ → O_As(+1)", "centre": "neutral", "energy_released_eV": {"HSE06": 1.42, "DD-r²SCAN": 1.48, "HISS": 1.66, "r²SCAN": 1.15}, "Marcus's_barrier_eV": {"HSE06": 0.52, "DD-r²SCAN": 0.5, "HISS": 0.66, "r²SCAN": 0.29}, "emitted_light_eV": {"HSE06": 0.88, "DD-r²SCAN": 0.92, "HISS": 1.06, "r²SCAN": 0.64}, "its_width_at_0_K_eV": {"HSE06": 0.26, "DD-r²SCAN": 0.27, "HISS": 0.29, "r²SCAN": 0.26}, "absorbed_light_that_frees_the_carrier_eV": {"HSE06": 1.79, "DD-r²SCAN": 1.89, "HISS": 2.08, "r²SCAN": 1.52}, "direct_multiphonon_cross_section_at_300_K_cm²": {"HSE06": 2.7e-21, "DD-r²SCAN": 1.7e-21, "HISS": 7.9e-23, "r²SCAN": 1.3e-18}, "its_range_among_the_hybrids_in_decades": 1.5, "in_HSE06": {"coupling_eV_per_u½Å": 0.0058, "coupling_taken_at": "O_As(+1)", "Sommerfeld_factor_at_300_K": 1.0, "coefficient_at_300_K_cm³_per_s": 3.3e-14, "cross_section_cm²": {"150 K": 3.2e-23, "450 K": 5.8e-20}, "its_activation_energy_near_300_K_eV": 0.19}}, "agreement_between_methods": {"the_level_lies": {"in the gap's upper half": "HSE06, DD-r²SCAN, HISS and r²SCAN"}, "the_electron's_capture_is": {"inverted": "HSE06, DD-r²SCAN, HISS and r²SCAN"}, "the_hole's_capture_is": {"inverted": "HSE06, DD-r²SCAN, HISS and r²SCAN"}, "range_of_λ_among_the_hybrids_as_percent_of_its_mean": 11}, "atoms_in_HSE06": {"orbital_that_takes_the_carrier": "By Löwdin's projections at x = 0.4 and one k-point, which can make like atoms differ, it has 44% on Al4 (mostly p), 6% on Al2 (mostly p), 6% on Al1 (mostly p) and 5% on Al3 (mostly p), and 9% on the half of the atoms that is furthest from the defect.", "bonds_and_near_distances_that_change_most_Å_from_+1_to_0": ["As3–Al4 2.387 → 2.448", "Al4–As2 2.387 → 2.448", "As1–Al4 2.387 → 2.448", "Al5–As2 2.488 → 2.452", "Al6–As1 2.488 → 2.452", "Al7–As3 2.488 → 2.452"], "columns": "atom | place at x = 0, in Å from the defect's middle | move to x = 1, in Å | moments at x = 0 and 1, in μB | Bader charges likewise", "nearest_atoms": ["O1 | 0.00 0.00 0.00 | -0.08 -0.08 0.07 | 0.00 0.07 | -1.78 -1.83", "Al1 | 1.40 -0.94 0.94 | 0.00 0.01 -0.01 | 0.00 0.04 | 2.17 2.17", "Al2 | -0.94 -0.94 -1.40 | 0.01 0.01 0.00 | 0.00 0.04 | 2.17 2.17", "Al3 | -0.94 1.40 0.94 | 0.01 0.00 -0.01 | 0.00 0.04 | 2.17 2.16", "Al4 | 2.11 2.11 -2.11 | -0.30 -0.30 0.30 | 0.00 0.39 | 1.99 1.57", "As1 | 3.23 3.23 -0.32 | -0.02 -0.02 -0.05 | 0.00 0.05 | -2.08 -2.09", "As2 | 3.23 0.32 -3.23 | -0.02 0.05 0.02 | 0.00 0.05 | -2.08 -2.09", "As3 | 0.32 3.23 -3.23 | 0.05 -0.02 0.02 | 0.00 0.05 | -2.08 -2.09", "Al5 | 4.65 1.79 -4.65 | -0.03 0.00 0.03 | 0.00 0.02 | 2.06 2.07", "Al6 | 4.65 4.65 -1.79 | -0.03 -0.03 0.00 | 0.00 0.02 | 2.06 2.07", "Al7 | 1.79 4.65 -4.65 | 0.00 -0.03 0.03 | 0.00 0.02 | 2.07 2.07"]}, "curves_in_HSE06": {"columns": "x | Q in u½Å | the cell's energy in eV above its own minimum, of O_As(+1) | of O_As(0). Brackets mark a point that the curve leaves out, as one charge's electrons are changing their state there or before it, and a dash one that wasn't obtained.", "points": ["-2.22 | -6.63 | 2.585 | –", "-1.64 | -4.90 | 1.404 | –", "-1.09 | -3.25 | 0.608 | (0.746)", "-0.53 | -1.58 | 0.141 | 0.503", "0.00 | 0.00 | 0.000 | 0.338", "0.20 | 0.60 | 0.020 | 0.252", "0.40 | 1.20 | 0.081 | 0.160", "0.60 | 1.79 | 0.182 | 0.079", "0.80 | 2.39 | 0.326 | 0.021", "1.00 | 2.99 | 0.512 | 0.000", "1.52 | 4.55 | 1.198 | 0.172", "1.96 | 5.87 | 1.986 | 0.610", "2.44 | 7.31 | 3.012 | 1.385", "2.99 | 8.93 | (4.277) | 2.561"]}, "host_crystal": {"primitive_cell_Å": ["2.8394 -2.8394 0.0000", "-2.8394 0.0000 -2.8393", "2.8394 2.8394 0.0000"], "supercell_matrix": [[-3, -6, -3], [-3, 0, 3], [-3, 0, -3]], "nearest_image_Å": 17, "means_over_directions_in_r²SCAN": {"optical_permittivity": 8.26, "static_permittivity": 10.3, "mean_longitudinal_optical_phonon_meV": 49}, "masses_of_one_band_and_valley_in_HSE06": {"electron": {"density_of_states": 0.35, "harmonic_mean": 0.31}, "hole": {"density_of_states": 0.94, "harmonic_mean": 0.25}}}, "notes_on_the_results": {"notes_with_values_in_HSE06_unless_they_name_another_method": ["In HSE06, DD-r²SCAN, HISS and r²SCAN the level stops moving along the line before it reaches the conduction band. An excited state, which an extended curve may follow, or other motions could still take it there, so this doesn't show that electrons are captured slowly."]}, "run_times": ["HSE06 relaxation and search for lower electronic states in our DFT code, 3 runs (216 atoms): 48 to 77 s each on one H100.", "HSE06 in our DFT code: both charges' relaxations, the points of both curves, and the searches for lower electronic states (216 atoms): 651 s on one H100.", "HSE06 relaxation of the perfect supercell, and band edges in the primitive cell, in our DFT code (216 atoms): 20 s on one H100.", "HSE06 electron–phonon couplings with the band edges in our DFT code (216 atoms): 177 s on one H100.", "DD-r²SCAN in our DFT code: both charges' relaxations, the points of both curves, and the searches for lower electronic states (216 atoms): 1,054 s on one H100.", "DD-r²SCAN relaxation of the perfect supercell, and band edges in the primitive cell, in our DFT code (216 atoms): 25 s on one H100.", "HISS in our DFT code: both charges' relaxations, the points of both curves, and the searches for lower electronic states (216 atoms): 638 s on one H100.", "HISS relaxation of the perfect supercell, and band edges in the primitive cell, in our DFT code (216 atoms): 29 s on one H100.", "r²SCAN in our DFT code: both charges' relaxations, the points of both curves, and the searches for lower electronic states (216 atoms): 4,992 s on 32 vCPUs (AMD EPYC 9755).", "r²SCAN relaxation of the perfect supercell, and band edges in the primitive cell, in our DFT code (216 atoms): 123 s on 32 vCPUs (AMD EPYC 9755)."]}